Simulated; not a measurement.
{"formula": "Ca5Ga2As", "space_group": "I4/mcm", "property": "magnetic ground state among collinear orders", "method": {"name": "r²SCAN", "program": "dft", "known_error": "On metals with no moment on V to Ni or in an f shell in our tests, it told rightly whether a magnet has a net moment or is an antiferromagnet in 4 of 7, gave moments to 7 of 18 that have no magnetic order, and made weak magnets' moments several times too large. Its competing phases and elements may have used any of our builds. Put on one zero, their energies agreed within 0.13 meV per atom in nine of ten, but about one magnetic run in fifty ended in another state."}, "notes": ["The moments are spins alone, and a site's is that within a sphere whose radius is about 0.4 of its atom's shortest bond.", "A label such as Ca2 counts that element's sites, in the structure's order.", "The polarisation is averaged over about 0.1 eV."], "caution": "Some of these results are doubtful; see the notes after them.", "structure": {"cell": {"a": 7.851, "c": 14.326}, "sites": [["Ca", "4c", 0, 0, 0], ["Ca", "16l", 0.174, 0.674, 0.1443], ["Ga", "8h", 0.3863, 0.8863, 0], ["As", "4a", 0, 0, 0.25]], "relaxed_in": "r²SCAN", "starting_structure": "a calculated one from the Alexandria database"}, "values": {"magnetic_order": "ferromagnetic", "kind_of_order_is_decided_in_this_method": false, "net_moment_μB_per_formula_unit": 0.81, "magnetisation_T": 0.043, "site_moments_μB": {"Ca2": 0.05, "Ga": [0.07, -0.07], "As": 0.03}, "spin_polarisation_at_fermi_level_percent": 28, "list_of_orders": [{"order": "parallel spins", "energy_meV_per_magnetic_atom": -1.4}, {"order": "no moments", "energy_meV_per_magnetic_atom": 12.0}]}, "ground_state": {"method": "r²SCAN", "program": "dft", "energy_above_hull_meV_per_atom": 60}, "notes_on_the_results": {"notes": ["By their coarse meshes of k-points, the list's energies can be several meV off.", "The magnetic order is undecided, since the lowest states are too close to rank with confidence. One of them has a net moment of 0.5 μB per formula unit, and the values are for another. DFT often gives a metal weak moments that the real one lacks, so this one's may not be real.", "This is the lowest state found from seven collinear starts. The list's distances and energies, per magnetic atom, are from rougher runs with fewer k-points, on the structure relaxed from parallel spins. With the two compared states relaxed and with the full k-points, the best other state lies 13.0 meV per magnetic atom higher. The atoms that count as magnetic here are 4/5 of the Ca and all of the Ga.", "In its magnetic order, a distortion shifts atoms by up to 0.01 Å, which is averaged out in the structure that is given."]}}